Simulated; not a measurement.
{"material": "amorphous Sc₀.₈Zn₀.₂O₁.₄ on GaN", "family": "amorphous insulators on GaN and silicon carbide", "design": {"channel": "GaN", "host": "Sc", "guest": "Zn", "share": 0.2, "nitrogen": 0}, "what": "one periodic stack of partly crystallised Sc₀.₈Zn₀.₂O₁.₄ and GaN(0001), with two interfaces", "formula": "Ga120Sc40Zn10H18N120O79", "method": "Quenched from the melt with the learned potential PET-MAD, and partly relaxed in r²SCAN with the channel's inner planes held. The barriers use this stack's line-up, HSE06 edges for the channel, and dielectric-dependent PBE0 edges for the vibrating glass. The channel is two mirrored halves, whose backs are capped with hydrogen and face each other across a gap.", "check_against_measurements": {"summary": "Barriers for holes were compared with 18 photoemission values from three groups, mostly of simple oxides on GaN. A change of insulator within one group's values was 0.63 eV off, against 1.03 eV for predicting no change, but among the metal oxides alone it was hardly better than predicting no change. Barriers for electrons failed the same check (1.6 eV off, no better than no change), and oxynitrides, the interface's own dipole and the other properties are unchecked.", "properties": {"barrier for holes": {"bar": "missed, with an error in a change of 0.63 eV, where 0.5 was allowed and predicting no change gives 1.03", "least_change_taken_as_resolved": "0.65 eV"}}, "failed": {"barrier for electrons": "an error in a change of 1.63 eV, against a bar of 0.50 and 1.60 for predicting no change"}}, "known_limit": "Against 12 measured cases on GaN and SiC, ten of this method's conduction edges were within about 0.8 eV, as often high as low. MgO's was about 3 eV too low, and that of an oxide of Al and Ti 1.5 eV too high. So a change in the barrier for electrons between insulators was no better than predicting none.", "caveats": ["By our own rule, a cell is partly crystallised if its cations' strongest Bragg peak is over half a perfect crystal's. Glassy ones have 0.15 to 0.4 of it, and some lie between.", "The hybrid's gaps of these glasses can miss those of real films by about 2 eV either way. Silica's is 9.9 eV against a measured 8.9 (Afanas'ev and Stesmans, 2000), and MgO's barriers on GaN are 2.3 eV for holes and 0.1 for electrons, against a measured 1.2 and 2.8 (Supardan and colleagues, 2019)."], "quench_ps": 13.8, "partly_crystallised": true, "strongest_bragg_peak_of_the_cations": 0.557, "barriers_ev": {"electrons": 1.565, "holes": 0.736}, "r2scan_gap_at_one_k_point_ev": 2.319, "largest_force_left_ev_angstrom": 0.051, "structure_from_learned_potential": {"lattice_angstrom": [[9.567, 5.524, 0.0], [-9.567, 5.524, 0.0], [0.0, 0.0, 46.801]], "sites_fractional": [["Ga", 0.9998, 0.4977, 0.5993], ["Ga", 0.1657, 0.8301, 0.6005], ["Ga", 0.0004, 0.9965, 0.6003], ["Ga", 0.1669, 0.3275, 0.5996], ["Ga", 0.3318, 0.6639, 0.5991], ["Ga", 0.3346, 0.164, 0.5978], ["Ga", 0.5025, 0.495, 0.5987], ["Ga", 0.666, 0.8289, 0.5996], ["Ga", 0.5004, 0.9939, 0.5995], ["Ga", 0.6678, 0.3288, 0.5983], ["Ga", 0.8319, 0.6648, 0.6005], ["Ga", 0.8338, 0.1618, 0.5999], ["N", 0.1656, 0.6647, 0.586], ["N", 0.333, 0.9948, 0.5861], ["N", 0.1662, 0.1621, 0.5855], ["N", 0.3338, 0.4966, 0.5864], ["N", 0.4996, 0.8284, 0.5856], ["N", 0.5015, 0.3297, 0.5849], ["N", 0.667, 0.6639, 0.5858], ["N", 0.8336, 0.9957, 0.5863], ["N", 0.6672, 0.1605, 0.5855], ["N", 0.8336, 0.4991, 0.586], ["N", 0.9998, 0.83, 0.5865], ["N", 0.0004, 0.3303, 0.5864], ["Ga", 0.1665, 0.6667, 0.5441], ["Ga", 0.3332, 0.9988, 0.5442], ["Ga", 0.1662, 0.1659, 0.5439], ["Ga", 0.3333, 0.4996, 0.5443], ["Ga", 0.5001, 0.8328, 0.544], ["Ga", 0.5003, 0.333, 0.5435], ["Ga", 0.6671, 0.6666, 0.5441], ["Ga", 0.8335, 0.9995, 0.5443], ["Ga", 0.6668, 0.1655, 0.544], ["Ga", 0.8335, 0.5004, 0.5442], ["Ga", 0.0, 0.8329, 0.5445], ["Ga", 1.0, 0.3328, 0.5443], ["N", 0.0, 0.5, 0.5303], ["N", 0.1667, 0.8333, 0.5303], ["N", 0.0, 0.0, 0.5303], ["N", 0.1667, 0.3333, 0.5303], ["N", 0.3333, 0.6667, 0.5303], ["N", 0.3333, 0.1667, 0.5303], ["N", 0.5, 0.5, 0.5303], ["N", 0.6667, 0.8333, 0.5303], ["N", 0.5, 0.0, 0.5303], ["N", 0.6667, 0.3333, 0.5303], ["N", 0.8333, 0.6667, 0.5303], ["N", 0.8333, 0.1667, 0.5303], ["Ga", 0.0, 0.5, 0.4885], ["Ga", 0.1667, 0.8333, 0.4885], ["Ga", 0.0, 0.0, 0.4885], ["Ga", 0.1667, 0.3333, 0.4885], ["Ga", 0.3333, 0.6667, 0.4885], ["Ga", 0.3333, 0.1667, 0.4885], ["Ga", 0.5, 0.5, 0.4885], ["Ga", 0.6667, 0.8333, 0.4885], ["Ga", 0.5, 0.0, 0.4885], ["Ga", 0.6667, 0.3333, 0.4885], ["Ga", 0.8333, 0.6667, 0.4885], ["Ga", 0.8333, 0.1667, 0.4885], ["N", 0.1667, 0.6667, 0.4748], ["N", 0.3333, 1.0, 0.4748], ["N", 0.1667, 0.1667, 0.4748], ["N", 0.3333, 0.5, 0.4748], ["N", 0.5, 0.8333, 0.4748], ["N", 0.5, 0.3333, 0.4748], ["N", 0.6667, 0.6667, 0.4748], ["N", 0.8333, 1.0, 0.4748], ["N", 0.6667, 0.1667, 0.4748], ["N", 0.8333, 0.5, 0.4748], ["N", 0.0, 0.8333, 0.4748], ["N", 1.0, 0.3333, 0.4748], ["Ga", 0.1667, 0.6667, 0.433], ["Ga", 0.3333, 1.0, 0.433], ["Ga", 0.1667, 0.1667, 0.433], ["Ga", 0.3333, 0.5, 0.433], ["Ga", 0.5, 0.8333, 0.433], ["Ga", 0.5, 0.3333, 0.433], ["Ga", 0.6667, 0.6667, 0.433], ["Ga", 0.8333, 1.0, 0.433], ["Ga", 0.6667, 0.1667, 0.433], ["Ga", 0.8333, 0.5, 0.433], ["Ga", 0.0, 0.8333, 0.433], ["Ga", 1.0, 0.3333, 0.433], ["N", 0.0, 0.5, 0.4194], ["N", 0.1667, 0.8333, 0.4194], ["N", 0.0, 0.0, 0.4194], ["N", 0.1667, 0.3333, 0.4194], ["N", 0.3333, 0.6667, 0.4194], ["N", 0.3333, 0.1667, 0.4194], ["N", 0.5, 0.5, 0.4194], ["N", 0.6667, 0.8333, 0.4194], ["N", 0.5, 0.0, 0.4194], ["N", 0.6667, 0.3333, 0.4194], ["N", 0.8333, 0.6667, 0.4194], ["N", 0.8333, 0.1667, 0.4194], ["Ga", 0.0, 0.5, 0.3775], ["Ga", 0.1667, 0.8333, 0.3775], ["Ga", 0.0, 0.0, 0.3775], ["Ga", 0.1667, 0.3333, 0.3775], ["Ga", 0.3333, 0.6667, 0.3775], ["Ga", 0.3333, 0.1667, 0.3775], ["Ga", 0.5, 0.5, 0.3775], ["Ga", 0.6667, 0.8333, 0.3775], ["Ga", 0.5, 0.0, 0.3775], ["Ga", 0.6667, 0.3333, 0.3775], ["Ga", 0.8333, 0.6667, 0.3775], ["Ga", 0.8333, 0.1667, 0.3775], ["N", 0.1667, 0.6667, 0.3639], ["N", 0.3333, 1.0, 0.3639], ["N", 0.1667, 0.1667, 0.3639], ["N", 0.3333, 0.5, 0.3639], ["N", 0.5, 0.8333, 0.3639], ["N", 0.5, 0.3333, 0.3639], ["N", 0.6667, 0.6667, 0.3639], ["N", 0.8333, 1.0, 0.3639], ["N", 0.6667, 0.1667, 0.3639], ["N", 0.8333, 0.5, 0.3639], ["N", 0.0, 0.8333, 0.3639], ["N", 1.0, 0.3333, 0.3639], ["H", 0.3333, 1.0, 0.3421], ["H", 0.1667, 0.1667, 0.3421], ["H", 0.3333, 0.5, 0.3421], ["H", 0.5, 0.8333, 0.3421], ["H", 0.6667, 0.6667, 0.3421], ["H", 0.6667, 0.1667, 0.3421], ["H", 0.8333, 0.5, 0.3421], ["H", 0.0, 0.8333, 0.3421], ["H", 1.0, 0.3333, 0.3421], ["Ga", 0.0014, 0.5023, 0.007], ["Ga", 0.1684, 0.8402, 0.9998], ["Ga", 0.0008, 0.0032, 0.9996], ["Ga", 0.1693, 0.3363, 0.0004], ["Ga", 0.3379, 0.6725, 0.999], ["Ga", 0.3346, 0.1714, 0.0003], ["Ga", 0.5012, 0.5049, 0.0], ["Ga", 0.6679, 0.8392, 0.999], ["Ga", 0.5028, 0.0054, 0.0005], ["Ga", 0.6656, 0.3352, 0.9995], ["Ga", 0.8345, 0.6725, 0.999], ["Ga", 0.8343, 0.1704, 0.9986], ["N", 0.169, 0.6713, 0.013], ["N", 0.3354, 0.0043, 0.014], ["N", 0.1672, 0.1692, 0.0141], ["N", 0.3347, 0.5048, 0.0138], ["N", 0.5016, 0.8379, 0.0138], ["N", 0.5013, 0.3386, 0.0139], ["N", 0.6683, 0.6714, 0.0132], ["N", 0.8344, 0.0042, 0.013], ["N", 0.6685, 0.1712, 0.014], ["N", 0.834, 0.5042, 0.0129], ["N", 0.0001, 0.8354, 0.0138], ["N", 0.0022, 0.3358, 0.0141], ["Ga", 0.1693, 0.6693, 0.0559], ["Ga", 0.3341, 0.001, 0.0555], ["Ga", 0.1668, 0.1665, 0.0555], ["Ga", 0.3339, 0.5007, 0.0553], ["Ga", 0.5008, 0.8341, 0.0553], ["Ga", 0.4999, 0.3339, 0.0554], ["Ga", 0.6668, 0.6676, 0.0551], ["Ga", 0.8334, 0.0003, 0.0549], ["Ga", 0.667, 0.167, 0.0553], ["Ga", 0.8314, 0.5005, 0.0559], ["Ga", 0.9999, 0.8338, 0.0553], ["Ga", 0.0001, 0.3315, 0.0562], ["N", 0.0, 0.5, 0.0692], ["N", 0.1667, 0.8333, 0.0692], ["N", 0.0, 0.0, 0.0692], ["N", 0.1667, 0.3333, 0.0692], ["N", 0.3333, 0.6667, 0.0692], ["N", 0.3333, 0.1667, 0.0692], ["N", 0.5, 0.5, 0.0692], ["N", 0.6667, 0.8333, 0.0692], ["N", 0.5, 0.0, 0.0692], ["N", 0.6667, 0.3333, 0.0692], ["N", 0.8333, 0.6667, 0.0692], ["N", 0.8333, 0.1667, 0.0692], ["Ga", 0.0, 0.5, 0.111], ["Ga", 0.1667, 0.8333, 0.111], ["Ga", 0.0, 0.0, 0.111], ["Ga", 0.1667, 0.3333, 0.111], ["Ga", 0.3333, 0.6667, 0.111], ["Ga", 0.3333, 0.1667, 0.111], ["Ga", 0.5, 0.5, 0.111], ["Ga", 0.6667, 0.8333, 0.111], ["Ga", 0.5, 0.0, 0.111], ["Ga", 0.6667, 0.3333, 0.111], ["Ga", 0.8333, 0.6667, 0.111], ["Ga", 0.8333, 0.1667, 0.111], ["N", 0.1667, 0.6667, 0.1247], ["N", 0.3333, 1.0, 0.1247], ["N", 0.1667, 0.1667, 0.1247], ["N", 0.3333, 0.5, 0.1247], ["N", 0.5, 0.8333, 0.1247], ["N", 0.5, 0.3333, 0.1247], ["N", 0.6667, 0.6667, 0.1247], ["N", 0.8333, 1.0, 0.1247], ["N", 0.6667, 0.1667, 0.1247], ["N", 0.8333, 0.5, 0.1247], ["N", 0.0, 0.8333, 0.1247], ["N", 1.0, 0.3333, 0.1247], ["Ga", 0.1667, 0.6667, 0.1665], ["Ga", 0.3333, 1.0, 0.1665], ["Ga", 0.1667, 0.1667, 0.1665], ["Ga", 0.3333, 0.5, 0.1665], ["Ga", 0.5, 0.8333, 0.1665], ["Ga", 0.5, 0.3333, 0.1665], ["Ga", 0.6667, 0.6667, 0.1665], ["Ga", 0.8333, 1.0, 0.1665], ["Ga", 0.6667, 0.1667, 0.1665], ["Ga", 0.8333, 0.5, 0.1665], ["Ga", 0.0, 0.8333, 0.1665], ["Ga", 1.0, 0.3333, 0.1665], ["N", 0.0, 0.5, 0.1802], ["N", 0.1667, 0.8333, 0.1802], ["N", 0.0, 0.0, 0.1802], ["N", 0.1667, 0.3333, 0.1802], ["N", 0.3333, 0.6667, 0.1802], ["N", 0.3333, 0.1667, 0.1802], ["N", 0.5, 0.5, 0.1802], ["N", 0.6667, 0.8333, 0.1802], ["N", 0.5, 0.0, 0.1802], ["N", 0.6667, 0.3333, 0.1802], ["N", 0.8333, 0.6667, 0.1802], ["N", 0.8333, 0.1667, 0.1802], ["Ga", 0.0, 0.5, 0.222], ["Ga", 0.1667, 0.8333, 0.222], ["Ga", 0.0, 0.0, 0.222], ["Ga", 0.1667, 0.3333, 0.222], ["Ga", 0.3333, 0.6667, 0.222], ["Ga", 0.3333, 0.1667, 0.222], ["Ga", 0.5, 0.5, 0.222], ["Ga", 0.6667, 0.8333, 0.222], ["Ga", 0.5, 0.0, 0.222], ["Ga", 0.6667, 0.3333, 0.222], ["Ga", 0.8333, 0.6667, 0.222], ["Ga", 0.8333, 0.1667, 0.222], ["N", 0.1667, 0.6667, 0.2357], ["N", 0.3333, 1.0, 0.2357], ["N", 0.1667, 0.1667, 0.2357], ["N", 0.3333, 0.5, 0.2357], ["N", 0.5, 0.8333, 0.2357], ["N", 0.5, 0.3333, 0.2357], ["N", 0.6667, 0.6667, 0.2357], ["N", 0.8333, 1.0, 0.2357], ["N", 0.6667, 0.1667, 0.2357], ["N", 0.8333, 0.5, 0.2357], ["N", 0.0, 0.8333, 0.2357], ["N", 1.0, 0.3333, 0.2357], ["H", 0.3333, 1.0, 0.2574], ["H", 0.1667, 0.1667, 0.2574], ["H", 0.3333, 0.5, 0.2574], ["H", 0.5, 0.8333, 0.2574], ["H", 0.6667, 0.6667, 0.2574], ["H", 0.6667, 0.1667, 0.2574], ["H", 0.8333, 0.5, 0.2574], ["H", 0.0, 0.8333, 0.2574], ["H", 1.0, 0.3333, 0.2574], ["Sc", 0.9839, 0.6543, 0.6649], ["O", 0.3365, 0.257, 0.7504], ["Sc", 0.697, 0.2017, 0.9367], ["O", 0.6686, 0.2446, 0.8497], ["Zn", 0.4549, 0.6334, 0.7097], ["Sc", 0.3238, 0.818, 0.6667], ["O", 0.6338, 0.6471, 0.6939], ["Sc", 0.634, 0.1288, 0.8141], ["O", 0.1549, 0.9377, 0.8001], ["O", 0.836, 0.196, 0.9608], ["O", 0.3531, 0.867, 0.9084], ["Sc", 0.5047, 0.1567, 0.6594], ["O", 0.4292, 0.4303, 0.7947], ["O", 0.0121, 0.0063, 0.9606], ["O", 0.2182, 0.7408, 0.8572], ["Sc", 0.3086, 0.4211, 0.8291], ["O", 0.1983, 0.2211, 0.8441], ["O", 0.8082, 0.473, 0.6833], ["O", 0.3246, 0.6649, 0.639], ["O", 0.6549, 0.0264, 0.9094], ["O", 0.4819, 0.6759, 0.9106], ["O", 0.007, 0.9971, 0.64], ["Sc", 0.8392, 0.2005, 0.7623], ["O", 0.8425, 0.3608, 0.9115], ["Sc", 0.0085, 0.8435, 0.9375], ["O", 0.5041, 0.5123, 0.9598], ["O", 0.4874, 0.7253, 0.7978], ["O", 0.3445, 0.1674, 0.6374], ["Sc", 0.2528, 0.3713, 0.7637], ["O", 0.3381, 0.5006, 0.6802], ["Sc", 0.6753, 0.3305, 0.7144], ["Sc", 0.6215, 0.8812, 0.7684], ["Sc", 0.5365, 0.0855, 0.8764], ["O", 0.5311, 0.9616, 0.8437], ["O", 0.1892, 0.1543, 0.6862], ["O", 0.6796, 0.7339, 0.7621], ["Sc", 0.0655, 0.4405, 0.7239], ["O", 0.456, 0.4093, 0.8569], ["O", 0.2263, 0.9512, 0.7389], ["Sc", 0.3236, 0.5043, 0.9384], ["O", 0.4743, 0.14, 0.7948], ["O", 0.3436, 0.0631, 0.8649], ["O", 0.4301, 0.8614, 0.7539], ["O", 0.504, 0.0095, 0.9604], ["Sc", 0.2915, 0.6666, 0.8891], ["Sc", 0.3255, 0.1363, 0.7172], ["O", 0.7805, 0.3066, 0.7915], ["O", 0.8175, 0.8249, 0.9063], ["O", 0.498, 0.9825, 0.6394], ["O", 0.148, 0.6758, 0.6907], ["O", 0.1783, 0.0141, 0.9139], ["O", 0.1692, 0.3143, 0.6392], ["O", 0.8307, 0.6699, 0.6405], ["O", 0.6882, 0.4903, 0.7989], ["O", 0.6701, 0.4629, 0.7428], ["Sc", 0.5079, 0.8536, 0.9357], ["O", 0.6714, 0.3109, 0.6371], ["O", 0.6565, 0.8361, 0.9592], ["O", 0.0485, 0.2895, 0.7505], ["O", 0.1777, 0.4995, 0.9104], ["Sc", 0.5198, 0.3212, 0.7736], ["O", 0.275, 0.7879, 0.801], ["O", 0.6562, 0.3373, 0.9606], ["Sc", 0.7552, 0.6697, 0.7298], ["Zn", 0.1777, 0.007, 0.6569], ["Sc", 0.0997, 0.7569, 0.8227], ["Sc", 0.1482, 0.1714, 0.9363], ["Zn", 0.1548, 0.0478, 0.8297], ["O", 0.0014, 0.1651, 0.9101], ["O", 0.9212, 0.6965, 0.7513], ["Sc", 0.8733, 0.512, 0.7689], ["Zn", 0.1701, 0.4841, 0.6585], ["Zn", 0.4931, 0.6502, 0.6545], ["O", 0.8326, 0.5701, 0.8627], ["O", 0.331, 0.3309, 0.9142], ["O", 0.7003, 0.0369, 0.7378], ["O", 0.5088, 0.4876, 0.6384], ["O", 0.8585, 0.3652, 0.7357], ["O", 0.1735, 0.8598, 0.961], ["O", 0.1782, 0.3399, 0.9613], ["O", 0.1009, 0.6058, 0.7503], ["O", 0.4943, 0.8354, 0.6906], ["O", 0.9493, 0.7696, 0.695], ["Sc", 0.613, 0.6259, 0.8013], ["O", 0.3126, 0.5411, 0.7392], ["Sc", 0.8408, 0.5355, 0.9029], ["Zn", 0.8452, 0.8316, 0.6659], ["O", 0.7344, 0.0429, 0.7932], ["Sc", 0.6764, 0.6878, 0.9369], ["Sc", 0.3183, 0.9668, 0.7771], ["O", 0.9988, 0.4971, 0.6393], ["Sc", 0.0094, 0.1539, 0.668], ["O", 0.0443, 0.8689, 0.8528], ["Sc", 0.3439, 0.3327, 0.6641], ["Sc", 0.5194, 0.996, 0.7203], ["Sc", 0.3404, 0.0148, 0.9386], ["Sc", 0.8379, 0.3238, 0.6612], ["O", 0.6565, 0.8198, 0.6394], ["O", 0.3405, 0.1789, 0.9606], ["O", 0.4926, 0.3021, 0.6873], ["O", 0.8354, 0.6885, 0.9593], ["Sc", 0.5471, 0.592, 0.8749], ["O", 0.0118, 0.3381, 0.6846], ["O", 0.5156, 0.1676, 0.7362], ["Zn", 0.8519, 0.7638, 0.8651], ["O", 0.6765, 0.7007, 0.8433], ["Zn", 0.998, 0.3333, 0.9142], ["Zn", 0.6661, 0.5175, 0.6652], ["Sc", 0.3297, 0.2311, 0.8764], ["Sc", 0.781, 0.4406, 0.8297], ["Sc", 0.1832, 0.877, 0.883], ["O", 0.2193, 0.475, 0.7971], ["O", 0.8394, 0.9897, 0.6838], ["Sc", 0.085, 0.7624, 0.7258], ["O", 0.3597, 0.0008, 0.687], ["O", 0.5066, 0.1857, 0.9133], ["Sc", 0.2849, 0.654, 0.7718], ["O", 0.8372, 0.1554, 0.6401], ["O", 0.6648, 0.1612, 0.6855], ["O", 0.02, 0.7187, 0.9075], ["O", 0.9611, 0.5758, 0.8085], ["O", 0.161, 0.8283, 0.6412], ["Sc", 0.5079, 0.3483, 0.9362], ["Zn", 0.8203, 0.0044, 0.9098], ["Sc", 0.4022, 0.774, 0.8307], ["O", 0.3747, 0.6048, 0.8557], ["O", 0.6451, 0.5244, 0.9099], ["O", 0.3515, 0.6782, 0.96], ["Sc", 0.6742, 0.9804, 0.6654]]}, "structure_after_r2scan": {"lattice_angstrom": [[9.567, 5.524, 0.0], [-9.567, 5.524, 0.0], [0.0, 0.0, 46.801]], "sites_fractional": [["Ga", 0.9994, 0.4983, 0.5994], ["Ga", 0.1645, 0.8301, 0.6003], ["Ga", 0.0002, 0.9967, 0.6003], ["Ga", 0.1658, 0.3278, 0.5996], ["Ga", 0.3317, 0.6639, 0.5997], ["Ga", 0.3338, 0.1646, 0.5976], ["Ga", 0.5012, 0.4961, 0.5991], ["Ga", 0.6645, 0.8283, 0.6002], ["Ga", 0.4994, 0.9948, 0.5991], ["Ga", 0.6671, 0.3301, 0.5984], ["Ga", 0.8311, 0.6651, 0.6004], ["Ga", 0.8331, 0.1623, 0.5999], ["N", 0.1657, 0.6648, 0.586], ["N", 0.3319, 0.9953, 0.5858], ["N", 0.1654, 0.1625, 0.5854], ["N", 0.3328, 0.4969, 0.5864], ["N", 0.499, 0.8286, 0.5857], ["N", 0.5011, 0.3311, 0.5849], ["N", 0.666, 0.6641, 0.5858], ["N", 0.8326, 0.9956, 0.5865], ["N", 0.667, 0.162, 0.5855], ["N", 0.8334, 0.4997, 0.586], ["N", 0.9988, 0.8302, 0.5863], ["N", 0.9996, 0.3308, 0.5863], ["Ga", 0.1667, 0.6668, 0.5443], ["Ga", 0.333, 0.9989, 0.5441], ["Ga", 0.166, 0.166, 0.544], ["Ga", 0.3333, 0.4997, 0.5445], ["Ga", 0.5001, 0.8327, 0.5442], ["Ga", 0.5004, 0.3334, 0.5436], ["Ga", 0.6669, 0.6667, 0.5443], ["Ga", 0.8333, 0.9994, 0.5446], ["Ga", 0.6669, 0.1659, 0.5441], ["Ga", 0.8336, 0.5006, 0.5443], ["Ga", 0.9999, 0.833, 0.5445], ["Ga", 0.9999, 0.333, 0.5444], ["N", 0.0, 0.5, 0.5303], ["N", 0.1667, 0.8333, 0.5303], ["N", 0.0, 0.0, 0.5303], ["N", 0.1667, 0.3333, 0.5303], ["N", 0.3333, 0.6667, 0.5303], ["N", 0.3333, 0.1667, 0.5303], ["N", 0.5, 0.5, 0.5303], ["N", 0.6667, 0.8333, 0.5303], ["N", 0.5, 0.0, 0.5303], ["N", 0.6667, 0.3333, 0.5303], ["N", 0.8333, 0.6667, 0.5303], ["N", 0.8333, 0.1667, 0.5303], ["Ga", 0.0, 0.5, 0.4885], ["Ga", 0.1667, 0.8333, 0.4885], ["Ga", 0.0, 0.0, 0.4885], ["Ga", 0.1667, 0.3333, 0.4885], ["Ga", 0.3333, 0.6667, 0.4885], ["Ga", 0.3333, 0.1667, 0.4885], ["Ga", 0.5, 0.5, 0.4885], ["Ga", 0.6667, 0.8333, 0.4885], ["Ga", 0.5, 0.0, 0.4885], ["Ga", 0.6667, 0.3333, 0.4885], ["Ga", 0.8333, 0.6667, 0.4885], ["Ga", 0.8333, 0.1667, 0.4885], ["N", 0.1667, 0.6667, 0.4748], ["N", 0.3333, 1.0, 0.4748], ["N", 0.1667, 0.1667, 0.4748], ["N", 0.3333, 0.5, 0.4748], ["N", 0.5, 0.8333, 0.4748], ["N", 0.5, 0.3333, 0.4748], ["N", 0.6667, 0.6667, 0.4748], ["N", 0.8333, 1.0, 0.4748], ["N", 0.6667, 0.1667, 0.4748], ["N", 0.8333, 0.5, 0.4748], ["N", 0.0, 0.8333, 0.4748], ["N", 1.0, 0.3333, 0.4748], ["Ga", 0.1667, 0.6667, 0.433], ["Ga", 0.3333, 1.0, 0.433], ["Ga", 0.1667, 0.1667, 0.433], ["Ga", 0.3333, 0.5, 0.433], ["Ga", 0.5, 0.8333, 0.433], ["Ga", 0.5, 0.3333, 0.433], ["Ga", 0.6667, 0.6667, 0.433], ["Ga", 0.8333, 1.0, 0.433], ["Ga", 0.6667, 0.1667, 0.433], ["Ga", 0.8333, 0.5, 0.433], ["Ga", 0.0, 0.8333, 0.433], ["Ga", 1.0, 0.3333, 0.433], ["N", 0.0, 0.5, 0.4194], ["N", 0.1667, 0.8333, 0.4194], ["N", 0.0, 0.0, 0.4194], ["N", 0.1667, 0.3333, 0.4194], ["N", 0.3333, 0.6667, 0.4194], ["N", 0.3333, 0.1667, 0.4194], ["N", 0.5, 0.5, 0.4194], ["N", 0.6667, 0.8333, 0.4194], ["N", 0.5, 0.0, 0.4194], ["N", 0.6667, 0.3333, 0.4194], ["N", 0.8333, 0.6667, 0.4194], ["N", 0.8333, 0.1667, 0.4194], ["Ga", 0.0, 0.5, 0.3775], ["Ga", 0.1667, 0.8333, 0.3775], ["Ga", 0.0, 0.0, 0.3775], ["Ga", 0.1667, 0.3333, 0.3775], ["Ga", 0.3333, 0.6667, 0.3775], ["Ga", 0.3333, 0.1667, 0.3775], ["Ga", 0.5, 0.5, 0.3775], ["Ga", 0.6667, 0.8333, 0.3775], ["Ga", 0.5, 0.0, 0.3775], ["Ga", 0.6667, 0.3333, 0.3775], ["Ga", 0.8333, 0.6667, 0.3775], ["Ga", 0.8333, 0.1667, 0.3775], ["N", 0.1667, 0.6667, 0.3639], ["N", 0.3333, 1.0, 0.3639], ["N", 0.1667, 0.1667, 0.3639], ["N", 0.3333, 0.5, 0.3639], ["N", 0.5, 0.8333, 0.3639], ["N", 0.5, 0.3333, 0.3639], ["N", 0.6667, 0.6667, 0.3639], ["N", 0.8333, 1.0, 0.3639], ["N", 0.6667, 0.1667, 0.3639], ["N", 0.8333, 0.5, 0.3639], ["N", 0.0, 0.8333, 0.3639], ["N", 1.0, 0.3333, 0.3639], ["H", 0.3333, 1.0, 0.3421], ["H", 0.1667, 0.1667, 0.3421], ["H", 0.3333, 0.5, 0.3421], ["H", 0.5, 0.8333, 0.3421], ["H", 0.6667, 0.6667, 0.3421], ["H", 0.6667, 0.1667, 0.3421], ["H", 0.8333, 0.5, 0.3421], ["H", 0.0, 0.8333, 0.3421], ["H", 1.0, 0.3333, 0.3421], ["Ga", 0.0008, 0.5017, 0.0066], ["Ga", 0.1676, 0.8392, 0.9998], ["Ga", 0.0002, 0.0026, 0.9996], ["Ga", 0.1685, 0.3353, 0.0004], ["Ga", 0.3371, 0.6712, 0.999], ["Ga", 0.3338, 0.1705, 0.0001], ["Ga", 0.5005, 0.5039, 1.0], ["Ga", 0.6673, 0.8386, 0.9988], ["Ga", 0.502, 0.0043, 0.0003], ["Ga", 0.6648, 0.3341, 0.9994], ["Ga", 0.8338, 0.6718, 0.999], ["Ga", 0.8336, 0.1696, 0.9985], ["N", 0.1686, 0.6708, 0.013], ["N", 0.335, 0.0038, 0.0138], ["N", 0.1668, 0.1685, 0.014], ["N", 0.3342, 0.5038, 0.0138], ["N", 0.5012, 0.8373, 0.0137], ["N", 0.5007, 0.3377, 0.0138], ["N", 0.6676, 0.6709, 0.0132], ["N", 0.8338, 0.0035, 0.013], ["N", 0.6678, 0.1704, 0.0139], ["N", 0.8332, 0.5034, 0.0129], ["N", 0.9996, 0.835, 0.0138], ["N", 0.0015, 0.3352, 0.014], ["Ga", 0.1691, 0.6692, 0.0557], ["Ga", 0.3341, 0.001, 0.0553], ["Ga", 0.1667, 0.1664, 0.0554], ["Ga", 0.3338, 0.5006, 0.0552], ["Ga", 0.5008, 0.8342, 0.0551], ["Ga", 0.4997, 0.3338, 0.0552], ["Ga", 0.6666, 0.6676, 0.0549], ["Ga", 0.8332, 0.0002, 0.0548], ["Ga", 0.6667, 0.1669, 0.0552], ["Ga", 0.8313, 0.5005, 0.0557], ["Ga", 0.9998, 0.8338, 0.0552], ["Ga", 1.0, 0.3314, 0.056], ["N", 0.0, 0.5, 0.0692], ["N", 0.1667, 0.8333, 0.0692], ["N", 0.0, 0.0, 0.0692], ["N", 0.1667, 0.3333, 0.0692], ["N", 0.3333, 0.6667, 0.0692], ["N", 0.3333, 0.1667, 0.0692], ["N", 0.5, 0.5, 0.0692], ["N", 0.6667, 0.8333, 0.0692], ["N", 0.5, 0.0, 0.0692], ["N", 0.6667, 0.3333, 0.0692], ["N", 0.8333, 0.6667, 0.0692], ["N", 0.8333, 0.1667, 0.0692], ["Ga", 0.0, 0.5, 0.111], ["Ga", 0.1667, 0.8333, 0.111], ["Ga", 0.0, 0.0, 0.111], ["Ga", 0.1667, 0.3333, 0.111], ["Ga", 0.3333, 0.6667, 0.111], ["Ga", 0.3333, 0.1667, 0.111], ["Ga", 0.5, 0.5, 0.111], ["Ga", 0.6667, 0.8333, 0.111], ["Ga", 0.5, 0.0, 0.111], ["Ga", 0.6667, 0.3333, 0.111], ["Ga", 0.8333, 0.6667, 0.111], ["Ga", 0.8333, 0.1667, 0.111], ["N", 0.1667, 0.6667, 0.1247], ["N", 0.3333, 1.0, 0.1247], ["N", 0.1667, 0.1667, 0.1247], ["N", 0.3333, 0.5, 0.1247], ["N", 0.5, 0.8333, 0.1247], ["N", 0.5, 0.3333, 0.1247], ["N", 0.6667, 0.6667, 0.1247], ["N", 0.8333, 1.0, 0.1247], ["N", 0.6667, 0.1667, 0.1247], ["N", 0.8333, 0.5, 0.1247], ["N", 0.0, 0.8333, 0.1247], ["N", 1.0, 0.3333, 0.1247], ["Ga", 0.1667, 0.6667, 0.1665], ["Ga", 0.3333, 1.0, 0.1665], ["Ga", 0.1667, 0.1667, 0.1665], ["Ga", 0.3333, 0.5, 0.1665], ["Ga", 0.5, 0.8333, 0.1665], ["Ga", 0.5, 0.3333, 0.1665], ["Ga", 0.6667, 0.6667, 0.1665], ["Ga", 0.8333, 1.0, 0.1665], ["Ga", 0.6667, 0.1667, 0.1665], ["Ga", 0.8333, 0.5, 0.1665], ["Ga", 0.0, 0.8333, 0.1665], ["Ga", 1.0, 0.3333, 0.1665], ["N", 0.0, 0.5, 0.1802], ["N", 0.1667, 0.8333, 0.1802], ["N", 0.0, 0.0, 0.1802], ["N", 0.1667, 0.3333, 0.1802], ["N", 0.3333, 0.6667, 0.1802], ["N", 0.3333, 0.1667, 0.1802], ["N", 0.5, 0.5, 0.1802], ["N", 0.6667, 0.8333, 0.1802], ["N", 0.5, 0.0, 0.1802], ["N", 0.6667, 0.3333, 0.1802], ["N", 0.8333, 0.6667, 0.1802], ["N", 0.8333, 0.1667, 0.1802], ["Ga", 0.0, 0.5, 0.222], ["Ga", 0.1667, 0.8333, 0.222], ["Ga", 0.0, 0.0, 0.222], ["Ga", 0.1667, 0.3333, 0.222], ["Ga", 0.3333, 0.6667, 0.222], ["Ga", 0.3333, 0.1667, 0.222], ["Ga", 0.5, 0.5, 0.222], ["Ga", 0.6667, 0.8333, 0.222], ["Ga", 0.5, 0.0, 0.222], ["Ga", 0.6667, 0.3333, 0.222], ["Ga", 0.8333, 0.6667, 0.222], ["Ga", 0.8333, 0.1667, 0.222], ["N", 0.1667, 0.6667, 0.2357], ["N", 0.3333, 1.0, 0.2357], ["N", 0.1667, 0.1667, 0.2357], ["N", 0.3333, 0.5, 0.2357], ["N", 0.5, 0.8333, 0.2357], ["N", 0.5, 0.3333, 0.2357], ["N", 0.6667, 0.6667, 0.2357], ["N", 0.8333, 1.0, 0.2357], ["N", 0.6667, 0.1667, 0.2357], ["N", 0.8333, 0.5, 0.2357], ["N", 0.0, 0.8333, 0.2357], ["N", 1.0, 0.3333, 0.2357], ["H", 0.3333, 1.0, 0.2574], ["H", 0.1667, 0.1667, 0.2574], ["H", 0.3333, 0.5, 0.2574], ["H", 0.5, 0.8333, 0.2574], ["H", 0.6667, 0.6667, 0.2574], ["H", 0.6667, 0.1667, 0.2574], ["H", 0.8333, 0.5, 0.2574], ["H", 0.0, 0.8333, 0.2574], ["H", 1.0, 0.3333, 0.2574], ["Sc", 0.9817, 0.6548, 0.6649], ["O", 0.3331, 0.2516, 0.7506], ["Sc", 0.694, 0.198, 0.9366], ["O", 0.6635, 0.2369, 0.8502], ["Zn", 0.448, 0.5664, 0.7144], ["Sc", 0.3224, 0.819, 0.6659], ["O", 0.6223, 0.6292, 0.6949], ["Sc", 0.6294, 0.1208, 0.8145], ["O", 0.154, 0.9316, 0.8005], ["O", 0.8338, 0.1931, 0.9607], ["O", 0.3506, 0.8632, 0.9085], ["Sc", 0.5023, 0.1577, 0.6592], ["O", 0.4237, 0.4202, 0.7956], ["O", 0.0105, 0.0042, 0.9607], ["O", 0.2154, 0.7346, 0.8575], ["Sc", 0.3061, 0.4141, 0.8304], ["O", 0.1971, 0.2141, 0.8451], ["O", 0.808, 0.472, 0.6838], ["O", 0.3239, 0.6637, 0.6395], ["O", 0.6512, 0.0219, 0.9095], ["O", 0.4791, 0.672, 0.911], ["O", 0.0084, 0.9967, 0.6399], ["Sc", 0.8295, 0.1904, 0.7628], ["O", 0.8391, 0.3577, 0.9117], ["Sc", 0.006, 0.8405, 0.9377], ["O", 0.5023, 0.5094, 0.96], ["O", 0.4826, 0.7164, 0.7973], ["O", 0.343, 0.1688, 0.637], ["Sc", 0.2398, 0.3528, 0.7667], ["O", 0.3319, 0.4951, 0.681], ["Sc", 0.6723, 0.3267, 0.7144], ["Sc", 0.6155, 0.8714, 0.7674], ["Sc", 0.5322, 0.0773, 0.8765], ["O", 0.5256, 0.954, 0.8438], ["O", 0.187, 0.1557, 0.6862], ["O", 0.6751, 0.7242, 0.7615], ["Sc", 0.0583, 0.427, 0.7252], ["O", 0.455, 0.404, 0.8577], ["O", 0.226, 0.9456, 0.7385], ["Sc", 0.3213, 0.5003, 0.9384], ["O", 0.4718, 0.132, 0.7944], ["O", 0.3381, 0.0555, 0.8646], ["O", 0.4246, 0.853, 0.7539], ["O", 0.5017, 0.007, 0.9604], ["Sc", 0.2906, 0.6625, 0.8891], ["Sc", 0.3213, 0.1331, 0.717], ["O", 0.7751, 0.2989, 0.7924], ["O", 0.8131, 0.8199, 0.9063], ["O", 0.4969, 0.9868, 0.6386], ["O", 0.1461, 0.6792, 0.6899], ["O", 0.1758, 0.0106, 0.914], ["O", 0.166, 0.3145, 0.6391], ["O", 0.8275, 0.6687, 0.6404], ["O", 0.6842, 0.4828, 0.7988], ["O", 0.6672, 0.458, 0.7431], ["Sc", 0.5045, 0.8495, 0.9358], ["O", 0.6699, 0.319, 0.6374], ["O", 0.6548, 0.8344, 0.9593], ["O", 0.0384, 0.2769, 0.7521], ["O", 0.1751, 0.4957, 0.9106], ["Sc", 0.5159, 0.3139, 0.7737], ["O", 0.2701, 0.778, 0.801], ["O", 0.6532, 0.3332, 0.9606], ["Sc", 0.7574, 0.6655, 0.7294], ["Zn", 0.1795, 0.006, 0.6576], ["Sc", 0.0965, 0.7491, 0.8228], ["Sc", 0.1459, 0.1683, 0.9362], ["Zn", 0.1587, 0.0409, 0.8309], ["O", 0.9983, 0.1617, 0.9102], ["O", 0.9199, 0.6885, 0.7515], ["Sc", 0.867, 0.5036, 0.7694], ["Zn", 0.1682, 0.4856, 0.659], ["Zn", 0.4949, 0.654, 0.6584], ["O", 0.8265, 0.5635, 0.8629], ["O", 0.3286, 0.328, 0.9146], ["O", 0.6937, 0.0298, 0.7375], ["O", 0.5054, 0.4896, 0.6387], ["O", 0.8528, 0.3572, 0.7365], ["O", 0.1712, 0.857, 0.9611], ["O", 0.1763, 0.3366, 0.9614], ["O", 0.101, 0.5984, 0.7497], ["O", 0.4952, 0.8503, 0.6884], ["O", 0.9426, 0.7658, 0.6955], ["Sc", 0.6079, 0.618, 0.8007], ["O", 0.3041, 0.5186, 0.7412], ["Sc", 0.8367, 0.5325, 0.9031], ["Zn", 0.8456, 0.8334, 0.6648], ["O", 0.7249, 0.032, 0.7929], ["Sc", 0.6733, 0.6848, 0.9371], ["Sc", 0.3153, 0.9583, 0.7771], ["O", 0.9969, 0.4972, 0.6393], ["Sc", 0.0081, 0.1535, 0.668], ["O", 0.0407, 0.8604, 0.8531], ["Sc", 0.3401, 0.3306, 0.6634], ["Sc", 0.5136, 0.9897, 0.7203], ["Sc", 0.3377, 0.0117, 0.9385], ["Sc", 0.8377, 0.3244, 0.6616], ["O", 0.6552, 0.8189, 0.6399], ["O", 0.3381, 0.176, 0.9606], ["O", 0.4897, 0.3018, 0.6871], ["O", 0.8332, 0.6867, 0.9595], ["Sc", 0.5462, 0.5872, 0.8752], ["O", 0.0094, 0.3366, 0.6849], ["O", 0.5114, 0.1641, 0.7356], ["Zn", 0.8474, 0.7588, 0.8642], ["O", 0.672, 0.6936, 0.8427], ["Zn", 0.9948, 0.3303, 0.9147], ["Zn", 0.6627, 0.5041, 0.6632], ["Sc", 0.3295, 0.2254, 0.8771], ["Sc", 0.7757, 0.4324, 0.8299], ["Sc", 0.179, 0.87, 0.8832], ["O", 0.215, 0.4678, 0.7986], ["O", 0.8381, 0.9895, 0.6832], ["Sc", 0.0837, 0.7559, 0.7257], ["O", 0.3498, 0.0023, 0.6854], ["O", 0.5018, 0.1816, 0.9131], ["Sc", 0.281, 0.6439, 0.772], ["O", 0.8358, 0.1575, 0.6399], ["O", 0.663, 0.1632, 0.6851], ["O", 0.0163, 0.7148, 0.9079], ["O", 0.9562, 0.5678, 0.8088], ["O", 0.1571, 0.8265, 0.6406], ["Sc", 0.5054, 0.345, 0.9362], ["Zn", 0.8178, 0.0002, 0.9102], ["Sc", 0.3988, 0.7658, 0.8305], ["O", 0.374, 0.5998, 0.8562], ["O", 0.6412, 0.5207, 0.9102], ["O", 0.35, 0.6749, 0.9601], ["Sc", 0.6718, 0.9832, 0.6652]]}, "definitions": "The barrier for holes is the channel's valence edge less the insulator's, and that for electrons is the insulator's conduction edge less the channel's. By our own rule, the glass's valence edge passes over one filled level for every 20 anions, which in oxides usually puts it 0.2 to 0.7 eV under the highest, and with nitrogen can put it further. Its conduction edge passes over up to as many empty levels that are spread over fewer than ten atoms.", "run_times": ["r²SCAN and HSE06 on the channel's crystal (4 atoms): 11 s on 16 vCPUs (Intel Xeon).", "melt, quench and vibrations of the glass with PET-MAD, 6 runs (108 atoms): 1,320 to 2,812 s each on 4 vCPUs (AMD EPYC, Intel Xeon).", "r²SCAN relaxation of the glass in the DFT code, 6 runs (108 atoms): 147 to 387 s each on 16 vCPUs (AMD EPYC, Intel Xeon).", "levels of the glass in the DFT code, once with HSE06 and twice with dielectric-dependent PBE0, 6 runs (108 atoms): 472 to 803 s each on 16 vCPUs (Intel Xeon).", "melt and quench of the insulator on the channel with PET-MAD, 10 runs (297 atoms): 1,403 to 1,915 s each on 16 vCPUs (AMD EPYC).", "r²SCAN relaxation of the stack in the DFT code, 10 runs (387 atoms): 379 to 889 s each on 16 vCPUs (Intel Xeon)."]}